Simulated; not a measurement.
{"formula": "Mg2Au3Al2", "space_group": "C2/m", "property": "Mössbauer parameters", "of": {"nucleus": "197Au"}, "method": {"name": "r²SCAN", "program": "dft", "known_error": "Those of linear gold(I) were 11 to 38% too small, and those of square-planar gold(III) up to 1.9 mm/s off, most of all where the measured one is near zero."}, "notes": ["Spin–orbit coupling is left out, which can move the gradients at and beside Au. In our tests it moved some heavy elements' by next to nothing, and Bi's in Bi₂Se₃ by over half.", "The line was fitted to shifts from −1.47 to +2.45 mm/s, so one outside that range may be further off."], "caution": "Some of these results are doubtful; see the notes after them.", "values": {"sites": {"Au1": {"isomer_shift_mm_per_s": null, "quadrupole_splitting_mm_per_s": -0.03}, "Au2": {"isomer_shift_mm_per_s": null, "quadrupole_splitting_mm_per_s": 0.5, "Vzz_1e21_V_per_m2": 4.75, "asymmetry": 0.1, "Vzz_axis": "towards a neighbouring Al"}}}, "structure": {"cell": {"a": 7.835, "b": 4.527, "c": 7.617, "beta": 110.28}, "sites": [["Mg", "4i", 0.3803, 0, 0.1386], ["Au", "2a", 0, 0, 0], ["Au", "4i", 0.2392, 0, 0.7232], ["Al", "4i", 0.1265, 0, 0.3732]], "relaxed_in": "r²SCAN", "starting_structure": "a calculated one from the Alexandria database"}, "ground_state": {"method": "r²SCAN", "program": "dft", "energy_above_hull_meV_per_atom": 69, "magnetic_order": "none"}, "notes_on_the_results": {"notes": ["The parameters are for atoms at rest. Velocities are for the γ ray of 77.3 keV. The splitting has the sign of eQVzz, for the ground level's tabulated quadrupole moment Q of +547 mb (Stone, IAEA, INDC(NDS)-0833, 2021). A site's number counts its element's sites in the structure's order.", "At Au1 the isomer shift comes out as +3.58 mm/s.", "At Au1, a coarser mesh of k-points changes the quadrupole splitting by 0.01 mm/s.", "So its gradient, in 10²¹ V/m², isn't given as a value: Vzz = −0.27 at 38° to its shortest bond (to Al) and η = 0.54.", "At Au2 the isomer shift comes out as +5.13 mm/s.", "By Löwdin's projections in the DFT code, Au1's d orbitals hold 9.75 electrons, and dxy + dx²−y² − (dxz + dyz)/2 − dz² is +0.03, with z along the axis of Vzz; Au2's d orbitals hold 9.68 electrons, and dxy + dx²−y² − (dxz + dyz)/2 − dz² is +0.02, with z along the axis of Vzz. These counts move charge from anions to cations, so they compare only between sites with like neighbours, and to about 0.03 electron. A positive imbalance makes Vzz more positive, but uneven p orbitals, which aren't counted, often outweigh it.", "The isomer shift is against a source in Pt, from the density at the nucleus by a straight line that is fitted to the measured shifts of 12 sites. It misses those by nearly a fifth of their range, so the shift isn't given as a value.", "The remaining notes are on the crystal's structure and ground state.", "The crystal's structure is within 0.1 Å of space group R-3m.", "The crystal's relaxation began in space group P-1 with 7 atoms in the primitive cell, and ended within 0.03 Å of the higher symmetry of space group C2/m."]}, "run_times": {"this_property": ["r²SCAN single point with electric field gradients (7 atoms, 3,420 k-points): 65 s on 16 vCPUs (Intel Xeon).", "r²SCAN single point with electric field gradients on a coarser k-mesh as a check (7 atoms, 1,470 k-points): 3.0 min on 4 vCPUs (Intel Xeon).", "r²SCAN single point (7 atoms, 792 k-points): 17 s on 16 vCPUs (AMD EPYC).", "Together these used 34 vCPU-minutes."]}}